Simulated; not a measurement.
{"formula": "Pt12CuSn3", "space_group": "P4/mmm", "property": "Bader charges", "method": {"name": "r²SCAN, with Bader's analysis of the density", "program": "our DFT code", "known_error": "In our tests on over 100 crystals, our DFT code's and VASP's mean charges of an element differed by 0.01 e in the median, and by about 0.3 e at most, in perchlorates, where our DFT code's match a calculation with all the electrons."}, "notes": ["Sites are numbered by element in the order of the structure's list, and are given only where an element's atoms differ by 0.05 e or more.", "A Bader charge is not an oxidation state: in a salt it's usually smaller, and in an alloy it also counts how the atoms share the space.", "Our own script averages the atoms' charges, and gives any maximum of the density on a bond between two like atoms of a non-metal or metalloid to those atoms.", "Electrons between the atoms, as in an electride, count as an atom's unless the density has a maximum there.", "The values leave out spin–orbit coupling."], "structure": {"cell": {"a": 3.984, "c": 15.965}, "sites": [["Pt", "1a", 0, 0, 0], ["Pt", "1b", 0, 0, 0.5], ["Pt", "2g", 0, 0, 0.247], ["Pt", "4i", 0, 0.5, 0.1169], ["Pt", "4i", 0, 0.5, 0.3726], ["Cu", "1c", 0.5, 0.5, 0], ["Sn", "1d", 0.5, 0.5, 0.5], ["Sn", "2h", 0.5, 0.5, 0.2403]], "relaxed_in": "r²SCAN", "starting_structure": "a calculated one from the Alexandria database"}, "values": {"mean_charges_e": {"Pt": -0.35, "Cu": 0.48, "Sn": 1.25}, "charges_of_unlike_sites_e": {"Pt1": -0.13, "Pt2": -0.43, "Pt3": -0.44, "Pt4": -0.31, "Pt5": -0.38}, "mean_basin_volumes_Å3": {"Pt": 16.9, "Cu": 10.2, "Sn": 13.4}}, "ground_state": {"method": "r²SCAN", "program": "our DFT code", "energy_above_hull_meV_per_atom": 17, "magnetic_order": "none"}, "run_times": {"this_property": ["Our DFT code, r²SCAN single point with Bader charges (16 atoms, 864 k-points): 23 s on 16 vCPUs (AMD EPYC)."]}}